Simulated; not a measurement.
{"formula": "Ba2TaN3", "space_group": "C2/c", "property": "electric field gradients and quadrupole couplings", "method": {"name": "r²SCAN", "program": "dft", "known_error": "In our tests on 74 crystals, 83 quadrupole couplings of various elements lay typically 10% from the measured ones, and within 25% four times in five, though small ones can be far off."}, "notes": ["The gradients are for atoms at rest. Vzz is the tensor's principal value of largest size. A coupling is the size of eQVzz/h, for the isotope's tabulated quadrupole moment Q (Stone, IAEA, INDC(NDS)-0833, 2021). A site's number counts its element's sites in the structure's order.", "Spin–orbit coupling is left out, which can move the gradients at and beside Ta. In our tests it moved some heavy elements' by next to nothing, and Bi's in Bi₂Se₃ by over half.", "The remaining notes are on the crystal's structure and ground state.", "One of its competing phases is an azide, and r²SCAN makes azides too stable beside N₂. So an azide can seem stable though the real one would release energy by giving off N₂.", "The gap in r²SCAN is typically 20 to 30% too narrow, by our tests."], "caution": "Some of these results are doubtful; see the notes after them.", "structure": {"cell": {"a": 6.171, "b": 11.853, "c": 13.303, "beta": 91.19}, "sites": [["Ba", "8f", 0.2435, 0.1141, 0.4238], ["Ba", "8f", 0.2495, 0.1977, 0.859], ["Ta", "8f", 0.2403, 0.4972, 0.3336], ["N", "4e", 0, 0.0072, 0.25], ["N", "4e", 0, 0.5599, 0.25], ["N", "8f", 0.1911, 0.3428, 0.3713], ["N", "8f", 0.2255, 0.0903, 0.0503]], "relaxed_in": "r²SCAN", "starting_structure": "a calculated one from the Materials Project"}, "values": {"sites": {"Ba1": {"Vzz_1e21_V_per_m2": -9.95, "asymmetry": 0.07, "isotope": "137Ba", "quadrupole_coupling_size_MHz": 56.8, "highest_NQR_line_MHz": 28.4}, "Ba2": {"Vzz_1e21_V_per_m2": -6.79, "asymmetry": 0.43, "isotope": "137Ba", "quadrupole_coupling_size_MHz": 38.7, "highest_NQR_line_MHz": 19.9}, "Ta": {"Vzz_1e21_V_per_m2": 8.62, "asymmetry": 0.92, "isotope": "181Ta", "quadrupole_coupling_size_MHz": 661, "highest_NQR_line_MHz": 129}, "N1": {"Vzz_1e21_V_per_m2": -2.51, "asymmetry": 0.29, "Vzz_axis": "towards a neighbouring Ta", "isotope": "14N", "quadrupole_coupling_size_MHz": 1.24, "highest_NQR_line_MHz": 1.02}, "N2": {"Vzz_1e21_V_per_m2": -2.62, "asymmetry": 0.06, "Vzz_axis": "at 24° to its shortest bond (to Ta)", "isotope": "14N", "quadrupole_coupling_size_MHz": 1.3, "highest_NQR_line_MHz": 0.993}, "N3": {"Vzz_1e21_V_per_m2": -2.85, "asymmetry": 0.69, "Vzz_axis": "towards a neighbouring Ta", "isotope": "14N", "quadrupole_coupling_size_MHz": 1.41, "highest_NQR_line_MHz": 1.3}, "N4": {"Vzz_1e21_V_per_m2": -2.73, "asymmetry": 0.83, "Vzz_axis": "towards a neighbouring Ta", "isotope": "14N", "quadrupole_coupling_size_MHz": 1.35, "highest_NQR_line_MHz": 1.29}}}, "ground_state": {"method": "r²SCAN", "program": "dft", "energy_above_hull_meV_per_atom": 0, "magnetic_order": "none"}, "notes_on_the_results": {"notes": ["By Löwdin's projections, N2's p orbital along the axis of Vzz holds 1.43 electrons, and the two across it 1.40 each on average; N3's p orbital along the axis of Vzz holds 1.42 electrons, and the two across it 1.38 each on average; N4's p orbital along the axis of Vzz holds 1.41 electrons, and the two across it 1.37 each on average. These counts move charge from anions to cations, so they compare only between sites with like neighbours, and to about 0.03 electron. In our tests an imbalance of under 0.2 electron followed the gradient poorly.", "Where the asymmetry is near 1, Vzz's sign and axis say little."]}, "run_times": {"this_property": ["r²SCAN single point with electric field gradients (24 atoms, 108 k-points): 12 s on 16 vCPUs (AMD EPYC).", "r²SCAN single point (24 atoms, 108 k-points): 29 s on 16 vCPUs (Intel Xeon).", "Together these used 11 vCPU-minutes."]}}